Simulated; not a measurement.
{"conductor": "CuAl2 (θ phase)", "boundary": "(211) twin boundary", "disorientation_deg": 68, "guest": "Ti in place of Cu", "series": ["The resistance that guests add to the (211) twin boundary of CuAl2 (θ phase)", "The resistance that Ti adds to conductors' grain boundaries"], "method": "Landauer transmission at zero bias between two semi-infinite perfect crystals, from plane-wave PAW DFT in our DFT code, in r²SCAN, PBEsol and LAK (the meta-GGA of Lebeda, Aschebrock and Kümmel), all on one structure. The junction's potential comes from a slab of 120 atoms, with about 15 Å or more of each crystal, k-points that span 38 Å or more, a Gaussian smearing of 0.1 eV and no search for lower electronic states. Each crystal's potential comes from a bulk run of its own. The plane waves fade out smoothly around 450 eV in r²SCAN, 360 eV in PBEsol and 570 eV in LAK. The conductance per area, G, is averaged over the electrons' energies at 300 K, with the atoms at rest, and is summed over 887 inequivalent k-points in r²SCAN, which the program refined. With G₁ and G₂ the perfect crystals' ballistic conductances, the specific resistance is 1/G − (1/G₁ + 1/G₂)/2, a formula that takes the arriving electrons' directions to be randomised. 1 fΩ m² is 10⁻¹⁵ Ω m². Those sizes and methods are of the cell with 2.71 guests per nm². The clean boundary has the same cutoffs, in its own repeat.", "structure_found_by": "The clean boundary is flat, ordered and at 0 K. 873 trials on interatomic potentials, ranked by the learned potential PET-MAD, proposed its forms, at the crystal's own composition. r²SCAN relaxed the best in a periodic bicrystal, whose boundaries are about 14 Å apart, and this is the lowest that ended soundly, or the simplest that ties with it. It was then set between two perfect crystals at r²SCAN's lattice, which were held at the offset of that bicrystal's grains, and r²SCAN relaxed the 19 Å between them again, in a slab with about 7 Å or more of each. At 1.36 guests per nm², a learned potential proposed the guest's sites, r²SCAN relaxed 7 of them, and the lowest sound one was taken. Each denser cell starts from that site in a smaller repeat, with no new search, so it needn't be the lowest form at its coverage, and whether it would form wasn't calculated. Every cell was relaxed as a bicrystal with guests at one of its two boundaries, whose grains could part and slide, and then between perfect crystals as the clean one was. The guests are an ordered array, and not a random one. The dilute guest had no moment over 0.1 μB, so no cell has spin.", "tests": "On 15 ordered grain boundaries in 11 conductors, 25 Å of each crystal in the slab changed the resistance by at most 0.5%. Relaxing a region about 10 Å thicker around each of those boundaries changed its resistance by at most 2%. As a second code, SIESTA with TBtrans repeated 200 of our smaller ordered boundaries in PBEsol, on the same structures and by the same formula. Of those, 95 had a guest, and 183 were drawn at random. It gave no result on 2 more. Our DFT code's whole resistance differed from SIESTA's by a median 1.3%, and by at most 20%. In seven null tests, in which the guest was the host's own atom in a shaken supercell, the resistance came within 1.5% of the clean boundary's, and our margin for a real change is twice that. Without the refined run, what the guests add in the main method moved by a median 0.2% of the clean boundary's resistance, and by at most 3%, in 51 cells of 19 cases. A null test at copper's coherent twin was then 3.6% off, so without that run the margin is 7% at a boundary that reflects under a tenth.", "lab_check": "We found no usable measurement of what a known amount of an impurity adds to a boundary's resistance. On elemental metals' clean boundaries this method missed its lab check, as in earlier studies, since real polycrystals resisted up to several times as much.", "doubts": ["Some of these results are doubtful; see the notes after them."], "the_dilute_site": {"about": "In r²SCAN, PBEsol and RPBE, on r²SCAN's structures, scaled to each method's lattice, at a fixed length and at 0 K. A negative energy favours the boundary over the guest's lowest such site in the bulk. In 20 tests, twice the area moved such an energy by about 0.04 eV on average (3 to 6% of the mean size), and by 0.2 eV at most. The lab check above isn't of these energies.", "sort": "in place of Cu", "distance_from_the_boundary's_plane_A": 1.48, "segregation_energy_eV": {"r²SCAN": -0.73, "PBEsol": -0.62, "RPBE": -0.62}}, "by_coverage": [{"guests_per_nm2": 1.36, "guests'_spacing_along_their_rows_and_between_those_A": [8.4, 8.8], "doubts": ["Some of these results are doubtful; see the notes after them."], "results": {"r²SCAN": {"specific_resistance_fOhm_m2": 1.05, "conductance_per_fOhm_m2": 0.475, "perfect_crystal's_ballistic_conductance_per_fOhm_m2": 0.952, "percent_of_channels_reflected": 50.1, "program's_estimate_of_the_k_sum's_error_in_the_conductance_percent": 0.8}, "PBEsol": {"specific_resistance_fOhm_m2": 1.01, "conductance_per_fOhm_m2": 0.4942, "perfect_crystal's_ballistic_conductance_per_fOhm_m2": 0.986, "percent_of_channels_reflected": 49.9, "program's_estimate_of_the_k_sum's_error_in_the_conductance_percent": 0.8}, "LAK": {"specific_resistance_fOhm_m2": 1.08, "conductance_per_fOhm_m2": 0.4649, "perfect_crystal's_ballistic_conductance_per_fOhm_m2": 0.932, "percent_of_channels_reflected": 50.1, "program's_estimate_of_the_k_sum's_error_in_the_conductance_percent": 0.8}}, "clean_boundary's_specific_resistance_fOhm_m2": {"r²SCAN": 0.914, "PBEsol": 0.867, "LAK": 0.948}, "added_resistance_fOhm_m2": {"r²SCAN": 0.14, "PBEsol": 0.143, "LAK": 0.13}, "added_as_percent_of_the_clean": {"r²SCAN": 15, "PBEsol": 17, "LAK": 14}, "agreement": "All 3 methods with a value have it raise the resistance, by 14% to 17%.", "in_r²SCAN": {"guest's_neighbours_within_1.25_times_its_shortest_bonds_A": {"Cu": [2.43, 2.58], "Al": [2.55, 2.58, 2.61, 2.68, 2.73, 2.8, 2.8, 2.84, 2.93]}, "widening_over_the_clean_boundary_A": 0.04, "grains'_slide_from_the_start_A": 0.13, "largest_change_in_a_distance_under_3.5_A_from_the_start_A": 0.07, "guest's_Bader_charge_e": "left out, as the program doubted its basins"}, "notes_on_the_results": {"doubts": ["In r²SCAN and PBEsol and LAK this cell or the clean one lacks the second, refined self-consistent run, so their difference is less sure."]}}, {"guests_per_nm2": 2.71, "guests'_spacing_along_their_rows_and_between_those_A": [4.9, 7.6], "doubts": ["Some of these results are doubtful; see the notes after them."], "results": {"r²SCAN": {"specific_resistance_fOhm_m2": 1.14, "conductance_per_fOhm_m2": 0.4557, "perfect_crystal's_ballistic_conductance_per_fOhm_m2": 0.951, "percent_of_channels_reflected": 52.1, "program's_estimate_of_the_k_sum's_error_in_the_conductance_percent": 0.7}, "PBEsol": {"specific_resistance_fOhm_m2": 1.11, "conductance_per_fOhm_m2": 0.4708, "perfect_crystal's_ballistic_conductance_per_fOhm_m2": 0.987, "percent_of_channels_reflected": 52.3, "program's_estimate_of_the_k_sum's_error_in_the_conductance_percent": 0.7}, "LAK": {"specific_resistance_fOhm_m2": 1.16, "conductance_per_fOhm_m2": 0.4487, "perfect_crystal's_ballistic_conductance_per_fOhm_m2": 0.933, "percent_of_channels_reflected": 51.9, "program's_estimate_of_the_k_sum's_error_in_the_conductance_percent": 0.7}}, "clean_boundary's_specific_resistance_fOhm_m2": {"r²SCAN": 0.914, "PBEsol": 0.867, "LAK": 0.948}, "added_resistance_fOhm_m2": {"r²SCAN": 0.229, "PBEsol": 0.244, "LAK": 0.209}, "added_as_percent_of_the_clean": {"r²SCAN": 25, "PBEsol": 28, "LAK": 22}, "agreement": "All 3 methods with a value have it raise the resistance, by 22% to 28%.", "in_r²SCAN": {"guest's_neighbours_within_1.25_times_its_shortest_bonds_A": {"Al": [2.45, 2.45, 2.57, 2.63, 2.77, 2.81, 2.87, 2.88, 2.91], "Cu": [2.47, 2.56]}, "widening_over_the_clean_boundary_A": 0.03, "grains'_slide_from_the_start_A": 0.4, "largest_change_in_a_distance_under_3.5_A_from_the_start_A": 0.3, "guest's_Bader_charge_e": "left out, as the program doubted its basins"}, "notes_on_the_results": {"doubts": ["From its start at the searched site the grains slid by 0.4 Å, and neighbours' distances changed by up to 0.3 Å. So the boundary has changed its form, and the added resistance includes that.", "In r²SCAN and PBEsol and LAK this cell or the clean one lacks the second, refined self-consistent run, so their difference is less sure."]}}], "the_boundary": {"about": "In r²SCAN, for the clean boundary in the periodic bicrystal. A bond joins unlike atoms within 3.2 Å. An atom is disturbed if its neighbours lie, as a root mean square, over a tenth of the shortest bond from their places in either grain.", "lattice_constants_A": [6.001, 6.001, 4.8], "energy_J_m2": 0.283, "excess_volume_A3_per_A2": 0.0, "repeat's_area_A2": 36.9, "the_boundary's_plane_is": "no mirror or glide plane", "disturbed_atoms_per_nm2": 35.2, "net_bonds_missing_per_nm2": 2.7, "shortest_distances_A": {"bicrystal": {"Al–Al": 2.63, "Al–Cu": 2.45, "Cu–Cu": 2.38}, "bulk": {"Al–Al": 2.7, "Al–Cu": 2.56, "Cu–Cu": 2.4}}}, "structure_at_2.71_guests_per_nm2": {"guest's_place_among_the_atoms_between_counted_from_0": 26, "repeat_in_the_plane_A": [[7.6847, 0.0, 0.0], [0.8445, 4.8015, 0.0]], "lower_crystal": {"fills_the_heights_below_A": 4.827, "vectors_A": [[0.8445, 4.8015, 0.0], [-7.6847, 0.0, 0.0], [-3.8423, -1.8753, 2.3425]], "atoms_A": [["Cu", 8.459, 4.689, 6.584], ["Cu", 6.96, 6.152, 7.756], ["Al", 12.298, 5.289, 8.289], ["Al", 6.963, 3.676, 8.394], ["Al", 9.955, 3.145, 7.968], ["Al", 9.307, 5.82, 8.714]]}, "atoms_between_A": [["Cu", 2.277, 3.234, 5.402], ["Al", 5.275, 0.231, 5.624], ["Al", 7.617, 2.364, 5.94], ["Al", 2.275, 0.757, 6.055], ["Al", 4.626, 2.905, 6.367], ["Cu", 8.461, 4.689, 6.593], ["Cu", 6.125, 1.363, 7.762], ["Al", 2.296, 3.16, 7.96], ["Al", 3.778, 0.494, 8.297], ["Al", 6.966, 3.688, 8.396], ["Al", 0.82, 1.018, 8.684], ["Cu", 4.622, 2.827, 8.918], ["Cu", 3.153, 4.268, 10.139], ["Al", 6.135, 1.302, 10.305], ["Al", 0.845, 3.434, 10.614], ["Al", 3.178, 1.792, 10.769], ["Al", 5.462, 4.006, 11.056], ["Cu", 0.806, 0.948, 11.203], ["Cu", 7.012, 2.512, 12.31], ["Al", 3.152, 4.225, 12.82], ["Al", 4.772, 1.654, 12.997], ["Al", 8.011, 4.762, 13.155], ["Al", 1.636, 2.045, 13.262], ["Cu", 5.535, 4.0, 13.601], ["Cu", 6.952, 2.293, 14.709], ["Al", 3.478, 0.643, 15.204], ["Ti", 0.933, 0.684, 15.576], ["Al", 6.943, 4.735, 15.639], ["Al", 1.552, 3.049, 15.684], ["Al", 4.826, 2.812, 15.828], ["Cu", 3.229, 4.121, 17.19], ["Al", 7.1, 2.228, 17.367], ["Al", 2.336, 1.73, 17.861], ["Al", 4.684, 0.144, 17.878], ["Al", 0.885, 4.467, 18.11], ["Cu", 4.726, 2.618, 18.37], ["Cu", 6.236, 1.177, 19.561], ["Al", 3.244, 4.163, 19.758], ["Al", 0.899, 2.049, 20.102], ["Al", 6.25, 3.629, 20.206], ["Al", 3.889, 1.496, 20.522], ["Cu", 0.9, 4.519, 20.714], ["Cu", 2.398, 3.052, 21.891], ["Al", 6.242, 1.257, 22.114], ["Al", 4.733, 3.923, 22.425], ["Al", 1.541, 0.728, 22.537], ["Al", 7.733, 3.395, 22.855], ["Cu", 3.887, 1.599, 23.082]], "upper_crystal": {"fills_the_heights_above_A": 23.656, "vectors_A": [[-0.8445, -4.8015, 0.0], [7.6847, 0.0, 0.0], [3.8423, 1.8753, 2.3425]], "atoms_A": [["Cu", 0.034, -0.28, 20.728], ["Cu", 1.533, -1.743, 21.899], ["Al", -3.805, -0.88, 22.432], ["Al", 1.53, 0.733, 22.537], ["Al", -1.462, 1.264, 22.112], ["Al", -0.813, -1.411, 22.858]]}}, "notes_on_the_results": {"doubts": ["Its disturbed atoms lie in separate layers, or spread over more than 9 Å, so it may include a fault beside the named boundary, and its values are those of the whole.", "The dilute search set a lower form aside, since the host changed in it or the guest left."]}, "run_times": ["r²SCAN relaxation between two leads, in our DFT code (84 atoms): 11 s on one H200.", "r²SCAN relaxation of a bicrystal and its third vector, in our DFT code (144 atoms): 13 s on one H100.", "r²SCAN relaxation of a bicrystal and its third vector, in our DFT code (144 atoms): 108 s on 32 vCPUs (AMD EPYC 9755).", "r²SCAN relaxation between two leads, in our DFT code, 2 runs (84 to 168 atoms): 13 to 14 s each on one H100.", "r²SCAN transmission in our DFT code, 2 runs (120 to 240 atoms): 91 to 258 s each on one H100.", "PBEsol transmission in our DFT code, 2 runs (120 to 240 atoms): 74 to 176 s each on one H100.", "LAK transmission in our DFT code, 2 runs (120 to 240 atoms): 117 to 336 s each on one H100.", "r²SCAN transmission in our DFT code (120 atoms): 2,576 s on 32 vCPUs (Intel Xeon).", "PBEsol transmission in our DFT code (120 atoms): 2,397 s on 32 vCPUs (Intel Xeon).", "LAK transmission in our DFT code (120 atoms): 1,526 s on 32 vCPUs (AMD EPYC).", "r²SCAN relaxation of a bicrystal and its third vector, in our DFT code, 2 runs (72 atoms): 87 to 136 s each on 16 vCPUs (Intel Xeon)."]}